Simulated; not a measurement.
{"formula": "YCuS2", "space_group": "P2/m", "property": "lattice thermal conductivity", "of": {"temperature_K": 600}, "method": {"name": "the phonons' Boltzmann equation with three-phonon, four-phonon and isotope scattering, and wave-like tunnelling between branches, on forces from r²SCAN", "program": "The DFT code, phono3py 4.13 and FourPhonon 1.3, with our own scripts for the force constants", "known_error": "In our tests near 300 K, some in PBEsol, crystals that were too anharmonic for this method or had imaginary modes came out at 0.3 to 4 times the measured value."}, "notes": ["The crystal is taken as perfectly ordered, and any mixing of its elements on one kind of site, as in a solid solution, would usually lower the conductivity, and greatly if their masses differ widely.", "An element's sites are numbered in the order in which the structure lists them.", "Wavevectors q are in the reciprocal axes of the conventional cell.", "The remaining notes are on the crystal's structure and ground state.", "r²SCAN puts Cu's and Ag's filled d levels too high, so such a compound's gap is typically 0.6 to 1.1 eV too narrow, and can close."], "caution": "Some of these results are doubtful; see the notes after them.", "structure": {"cell": {"a": 6.16, "b": 3.905, "c": 6.794, "beta": 90.45}, "sites": [["Y", "1a", 0, 0, 0], ["Y", "1f", 0, 0.5, 0.5], ["Cu", "2m", 0.3752, 0, 0.327], ["S", "2m", 0.2502, 0, 0.6645], ["S", "2n", 0.2521, 0.5, 0.1719]], "relaxed_in": "r²SCAN", "starting_structure": "a calculated one from the Alexandria database"}, "values": {"conductivity_W_per_m_K": null}, "ground_state": {"method": "r²SCAN", "program": "dft", "energy_above_hull_meV_per_atom": 7, "magnetic_order": "none"}, "notes_on_the_results": {"notes": ["The conductivity isn't settled, since at 600 K the calculated widths of its phonons are on average 9.8% of their frequencies, and we trust this perturbation theory only up to 8%. Without four-phonon scattering, whose calculated rates are unsure once they are so high, the mean width would be 6.0%. The fitted force constants give no imaginary phonon.", "The solution itself came to 1.16 W/(m K), as a mean over directions. That and the figures below may be far off, and count as no values. In our tests, crystals that were too anharmonic mostly came out at 0.4 to 0.9 times their measured conductivities, but CuI at 4 times. The force constants were fitted to the forces in 178 randomly displaced supercells, with Born charges found by perturbation theory with r²SCAN.", "By direction, the solution came to 1.02 W/(m K) along a, 1.43 along b and 1.03 along c, and its principal values are 0.91, 1.15 and 1.43. The lowest lies 44° from a.", "The heat capacity is 1.99 MJ/(m³ K). In displacements as large as classical thermal motion's, the cubic forces are 29% of the harmonic ones. The strongest bonds set that figure, which says little of a loosely held atom. Over all the modes, most of which carry little heat, the phonons' widths are on average 9.8% of their frequencies, and would be 6.0% without four-phonon scattering. Four-phonon collisions make 29% of the scattering of those that carry the heat.", "Half of the heat is carried by phonons below 41 cm⁻¹, and nine tenths below 133, in a spectrum that reaches 350. Half is carried by free paths of over 16 nm, in modes that hold 0.40% of the heat capacity. Half is carried by phonons that are faster than 2.6 km/s, and half by those that live longer than 4.9 ps. These medians follow whichever modes still carry the heat, so more scattering can raise them.", "By frequency, in steps of 20 cm⁻¹ from zero, the shares of the heat are 16, 31, 25, 9, 3, 3, 4, 3 and 2%, with 4% above 180. By branch, counted from the lowest at each wavevector, the first 6 carry 26, 35, 21, 1, 1 and 1%, and the other 18 together 15%.", "These are the 8 modes with the largest shares of the heat on this mesh of 1,215 wavevectors, each with its number of equivalent wavevectors, its frequency, speed and lifetime, and their joint share: branch 2 at q = (1/9, 0, 0), ×2, 14 cm⁻¹, 2.4 km/s, 92 ps, 4.8%; branch 3 at q = (1/9, 0, 0), ×2, 34 cm⁻¹, 5.5 km/s, 14 ps, 3.9%; branch 1 at q = (0, 1/15, 0), ×2, 13 cm⁻¹, 2.3 km/s, 70 ps, 3.1%; branch 3 at q = (0, 1/15, 0), ×2, 33 cm⁻¹, 5.6 km/s, 9.4 ps, 2.5%; branch 3 at q = (1/9, 1/15, 0), ×4, 43 cm⁻¹, 4.9 km/s, 7.0 ps, 2.4%; branch 2 at q = (0, 0, 1/9), ×2, 18 cm⁻¹, 3.2 km/s, 28 ps, 2.3%; branch 2 at q = (1/9, 1/15, 0), ×4, 27 cm⁻¹, 3.1 km/s, 16 ps, 2.2%; branch 3 at q = (0, 0, 1/9), ×2, 28 cm⁻¹, 5.0 km/s, 9.7 ps, 1.9%. The modes nearest Γ also stand for the longer waves that the mesh misses, so their shares, and those of the lowest frequencies, depend on the mesh. The four-phonon rates are sampled at random, so the lifetime and share of a mode that is scattered mostly that way can be far off.", "It would be 42% higher without four-phonon scattering, the same with one isotope of each element, and 1% lower by relaxation times, which treat every collision as resisting the flow. Tunnelling between modes gives 21% of it, or 0.24 W/(m K), which is left out of the shares of the heat above. Our own correction for the longest sound waves, which phono3py's mesh samples poorly, gives 13% of the conductivity. In grains of 100 nm, whose walls scatter every phonon, it is 0.95 W/(m K), or 82% as much. That includes 0.24 W/(m K) of tunnelling, which was calculated again with the walls' scattering added to the modes' widths. Of the heat in those grains, tunnelling aside, half is carried below 46 cm⁻¹ and nine tenths below 147, and the lowest three branches carry 77%. With tunnelling, the conductivity within such a grain is 0.78 W/(m K) along a, 1.21 along b and 0.86 along c. Tunnelling isn't calculated again for the mean values without four-phonon scattering and with one isotope of each element, but is held at 0.24 W/(m K).", "By the fitted force constants, the lowest optical mode at Γ is 85 cm⁻¹, moving the atoms mostly along b, with 92% of its kinetic energy on Cu; and the lowest mode of the waves that double the cell, at q = (1/2, 0, 0), is 40 cm⁻¹, moving the atoms mostly along c, with 42% of its kinetic energy on Y (21% on Y1 and 21% on Y2), 32% on Cu and 26% on S (15% on S2 and 12% on S1). A mode can be low because its atoms are heavy, so these shares needn't show which atom is held most loosely.", "At 600 K its phonons are strongly damped. Heat then also shifts their frequencies, which is left out, and can change the value by a third or more.", "A separate calculation of its harmonic spectrum, by frozen waves, found no imaginary mode at its own wavevectors.", "The remaining notes are on the crystal's structure and ground state.", "The crystal lies 7 meV per atom above another structure of this formula, one from the Materials Project in space group Pnma."]}, "run_times": {"this_property": ["Drawing of randomly displaced supercells: 2 s on 4 vCPUs (Intel Xeon).", "r²SCAN single point, 100 runs: from 17 s (24 atoms, 15 k-points) to 43 s (32 atoms, 12 k-points) on 4 vCPUs (Intel Xeon), summing to 44 min.", "r²SCAN single point, 82 runs: from 8 s (32 atoms, 15 k-points) to 26 s (40 atoms, 3×3×3 k-mesh) on 16 vCPUs (Intel Xeon), summing to 20 min.", "r²SCAN DFPT permittivity and Born charges with their ground state (8 atoms, 90 k-points, further k-points of its own for the field's response): 34 s on 16 vCPUs (Intel Xeon).", "phono3py and FourPhonon, phonon Boltzmann transport with three-phonon scattering and randomly sampled four-phonon processes, after a fit of force constants to given forces (8 atoms, 1,215 three-phonon q-points): 4.5 min on 16 vCPUs (AMD EPYC).", "Together these used 9.5 vCPU-hours."]}}